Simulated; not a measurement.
{"formula": "WRh2Zn2", "space_group": "Cmmm", "property": "plasma frequency and Fermi velocity", "method": {"name": "r²SCAN", "program": "The DFT code and BoltzTraP2 26.3.1", "known_error": "In our tests on 28 metals, its plasma frequencies missed the measured ones by 13% in the median and were mostly too high, most of all in the magnets Fe and FeSn, at 1.7 and 2.6 times the measured."}, "notes": ["BoltzTraP2 interpolated the bands from 507 irreducible k-points. The sums over the Fermi surface are at 300 K, without spin–orbit coupling. The plasma frequency is Drude's, unscreened. All electrons are taken to have one mean free path λ, which isn't calculated. Correlations that make electrons heavier are left out."], "values": {"plasma_frequency_eV": 5.64, "rms_fermi_velocity_1e5_m_per_s": 6.44, "resistivity_times_mean_free_path_1e-16_ohm_m2": 10.4, "lowest_plasma_frequency_eV": 5.12, "highest_plasma_frequency_eV": 6.05, "resistivity_times_mean_free_path_along_best_axis_1e-16_ohm_m2": 8.93, "resistivity_times_mean_free_path_along_worst_axis_1e-16_ohm_m2": 13.7}, "structure": {"cell": {"a": 2.79, "b": 18.692, "c": 2.806}, "sites": [["W", "2a", 0, 0, 0], ["Rh", "4j", 0, 0.4024, 0.5], ["Zn", "4i", 0, 0.1896, 0]], "relaxed_in": "r²SCAN", "starting_structure": "a calculated one from the Alexandria database"}, "ground_state": {"method": "r²SCAN", "program": "dft", "energy_above_hull_meV_per_atom": 131, "magnetic_order": "none"}, "notes_on_the_results": {"notes": ["The plasma frequency is 6.05 eV along c, 5.72 along a and 5.12 along b, with a root mean square of 5.64. On their own k-mesh, these sums have 0.43 states per eV and atom at the Fermi level.", "The resistivity times λ is 8.93 × 10⁻¹⁶ Ω m² along c, 9.60 along a and 13.7 along b, with a harmonic mean of 10.4."]}, "run_times": {"this_property": ["r²SCAN single point with band energies, 3 runs (5 atoms, 630 k-points): from 13 s (bands at 320 k-points) to 26 s (bands at 507 k-points) on 4 vCPUs, summing to 61 s.", "BoltzTraP2, band interpolation and Boltzmann transport, 2 runs (5 atoms, 6 bands): 15 s (507 irreducible k-points) and 17 s (189 irreducible k-points) on 4 vCPUs (AMD EPYC).", "Together these used 6.2 vCPU-minutes."]}}